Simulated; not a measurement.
{"formula": "Au3SbS3", "space_group": "R3c", "property": "point defect", "of": {"defect": "N on S's site"}, "method": {"name": "r²SCAN supercell at one k-point, searched from several starting structures in PBEsol, corrected for its size, and set against HSE06's band edges", "program": "VASP 6.6.1, with our DFT code for the band edges and the permittivity, and pydefect 0.10.1 for the correction", "known_error": "Twenty-four acceptors' levels were 0.26 eV from measured ones on average, and mostly too deep; formation energies were 0.5 eV off for Schottky and Frenkel pairs, nearly all in halides, and a like calculation of neutral oxygen vacancies was 0.8 eV off."}, "notes": ["Charges from +1 to −3 were calculated, in a supercell of 56 atoms whose images lie 11.0 Å apart. There, at one mean-value k-point, away from Γ, VASP relaxed 18 defect structures with PBEsol, and then, with r²SCAN, the best at each charge that the defect held. A relaxation stops, often at its first step in the second functional, once it is predicted to gain under 4 meV more in the first or 8 meV in the second, and that gain is counted. One that runs out of steps may have up to 50 meV left. The size correction (after Kumagai and Oba) uses a static permittivity of 11.7 to 12.6 by axis.", "N₂ is taken as no richer than at 1000 K and 1 bar, and all else is at 0 K.", "Only the nearest neighbours are listed, so longer bonds may be left out.", "The remaining notes are on the crystal's structure and ground state.", "The gap in r²SCAN is typically 20 to 30% too narrow, by our tests."], "caution": "Some of these results are doubtful; see the notes after them.", "values": {"host_band_gap_eV": 2.01, "stable_charges": [0, -1], "transition_levels": [{"charges": "0/-1", "above_valence_band_eV": 0.82, "below_conduction_band_eV": 1.19}], "formation_energy_with_fermi_level_at_valence_band_top_eV": {"+1": 3.82, "0": 3.4, "-1": 4.23, "-3": 8.54}, "formation_energy_with_fermi_level_in_mid_gap_eV": 3.22, "growth_for_these_energies": {"favours_the_defect": "most", "chemical_potentials_from_elements_at_0_K_eV": {"N": -1.03, "S": -0.34}, "in_equilibrium_with": ["elemental Au", "N₂ gas at 1000 K and 1 bar", "solid Au₂S from the Materials Project"]}, "unpaired_electrons": {"0": 1, "-1": 0}, "capture_of_a_carrier": {"charge_before": 0, "captures": "electron", "zero_phonon_line_eV": 1.19, "relaxation_energy_eV": 0.21, "mean_phonon_energy_meV": 44, "huang_rhys_factor": null, "classical_barrier_to_nonradiative_capture_eV": 1.13, "emission_peak_if_radiative_eV": 0.98, "emission_width_at_300_K_eV": 0.27}}, "structure": {"cell": {"a": 10.952, "c": 9.267}, "sites": [["Au", "18b", 0.0628, 0.281, 0], ["Sb", "6a", 0, 0, 0.3147], ["S", "18b", 0.2102, 0.4445, 0.831]], "relaxed_in": "r²SCAN", "starting_structure": "a guess, made by putting other elements into another crystal's structure, and relaxing or resizing it with learned potentials"}, "ground_state": {"method": "r²SCAN", "program": "our DFT code", "energy_above_hull_meV_per_atom": 3, "magnetic_order": "none"}, "notes_on_the_results": {"notes": ["Aligned by the mean electrostatic potential, HSE06's valence-band top lies 0.34 eV below r²SCAN's, and its conduction-band bottom 0.13 eV above r²SCAN's, whose gap is 1.54 eV with the supercell's settings. These values leave out spin–orbit coupling, which narrows the ground state's gap by 0.09 eV. Unless it is said below, a deep level stays put while those edges move, so its depth changes by that edge's shift.", "No positive state was found to be stable in the gap (though the crossing (+1/0) lies only 0.42 eV inside the valence band).", "At a charge of −1, it has 1 Sb at 2.00 Å and 2 Au at 2.05 Å, where S had 2 Au at 2.32 Å and 1 Sb at 2.53 Å, and lies 0.3 Å off the site. At a charge of 0, with one unpaired electron and 62% of the atoms' spin on one N, it has 2 Au at 2.02 Å and 1 Sb at 2.09 Å, where S had 2 Au at 2.32 Å and 1 Sb at 2.53 Å, and lies 0.4 Å off the site.", "At a charge of −3 it or the atoms near it can rearrange, but the best such structure that was found misses being stable by 0.30 eV where it comes nearest: it has 1 Sb at 2.00 Å and 2 Au at 2.05 Å, where S had 2 Au at 2.32 Å and 1 Sb at 2.53 Å, and lies 0.3 Å off the site.", "These energies put the crystal 3 meV per atom above its competing phases of other formulas, which is within the functional's error, so it is taken as level with them, which narrows the chemical potentials' range or fixes them.", "At a charge of 0 the defect can capture an electron from the conduction-band bottom, which frees 1.19 eV. The atoms then move, by 3.2 amu^½ Å in mass-weighted distance, and give 0.21 eV to phonons, so the emission peaks at 0.98 eV. Of that relaxation, 0.04 eV is the correction for the cell's size, mostly for the ions' polarisation beyond it. The motion and its forces are only those within the cell. By the forces that set off that motion, the phonons' mean energy is 44 meV, and so the Huang–Rhys factor is 4.8. That makes the band 0.23 eV wide at half its height in the cold, and 0.27 eV at 300 K. The two states' parabolas cross 1.1 eV up, which is the classical barrier to capture without light. Any error in HSE06's gap passes into these energies. Stiff modes rule the phonons' mean energy, and far softer ones the atoms' motion, so that Huang–Rhys factor can't be trusted. In our tests in GaN, this method's emission peaks were 0.15 to 0.9 eV too low.", "The remaining notes are on the crystal's structure and ground state.", "Learned potentials relaxed some other structures of this formula and put them higher, and DFT didn't calculate them, so one may still be lower."]}, "run_times": {"this_property": ["Our DFT code, r²SCAN single point (14 atoms, 54 k-points): 14 s on 4 vCPUs (Intel Xeon).", "Our DFT code, HSE06 single point with band energies (14 atoms, 54 k-points, bands at 4 k-points): 2.9 min on 16 vCPUs (Intel Xeon).", "Our DFT code, r²SCAN single point with band energies (14 atoms, 4×4×4 k-mesh, bands at 4 k-points): 12 s on 4 vCPUs (Intel Xeon).", "Our DFT code, r²SCAN DFPT Γ-point phonons, permittivity and Born charges with their ground state (14 atoms, 54 k-points, further k-points of its own for the field's response): 61 s on 16 vCPUs (AMD EPYC).", "pydefect, finite-size charge corrections, 20 runs: 1 to 3 s each on 4 vCPUs (AMD EPYC), summing to 48 s.", "Its runs, timed or not, include those on the perfect crystal, and any on an element, but not those behind its hull of competing phases."]}}